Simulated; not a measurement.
{"formula": "WMo3Se4S4", "space_group": "P3m1", "property": "lattice thermal conductivity", "of": {"temperature_K": 600}, "method": {"name": "the phonons' Boltzmann equation with three-phonon, four-phonon and isotope scattering, and wave-like tunnelling between branches, on forces from r²SCAN+rVV10", "program": "The DFT code, phono3py 4.13 and FourPhonon 1.3, with our own scripts for the force constants", "known_error": "In our test of r²SCAN+rVV10 near 300 K on 14 crystals of layers or chains, and none of molecules, it was typically a factor of 1.4 from the measured value, and mostly too high."}, "notes": ["W and Mo are ordered here on sites with like surroundings, over which a real sample may mix them at random. The conductivity is the ordered model's. Scattering by disorder is left out, so the disordered alloy's may be several times lower, above all where it mixes unlike masses.", "The conductivity is a mean over directions, for the perfect lattice as it is at 0 K, whether or not that survives to this temperature.", "The force constants were fitted to the forces in 118 randomly displaced supercells, with Born charges found by perturbation theory with r²SCAN.", "Across weak bonds the value is the least sure: in three layered crystals, other random supercells moved it by 11 to 24%, and the ratio of the best direction to the worst by up to 37%.", "The strongest bonds set the cubic forces' share, which says little of a loosely held atom.", "The carriers' medians are weighted by the heat that each mode carries, and that of the free path needn't be the product of the other two. These medians follow whichever modes still carry the heat, so more scattering can raise them.", "The carriers' speed along a direction is only its part that way, and the figures that name no direction are of the mean.", "Branches are counted from the lowest at each wavevector.", "The phonons' mesh has 675 wavevectors, and a listed mode's share of the heat is that of all its equivalent wavevectors together. The modes nearest Γ also stand for the longer waves that the mesh misses, so their shares, and those of the lowest frequencies, depend on the mesh.", "The grains' walls are taken to scatter every phonon. The values by axis within one grain include tunnelling.", "An element's sites are numbered in the order in which the structure lists them.", "Wavevectors q are in the reciprocal axes of the conventional cell.", "The values leave out spin–orbit coupling.", "The remaining notes are on the crystal's structure and ground state.", "With spin–orbit coupling a gap in r²SCAN+rVV10 is usually too narrow, so it needn't be nearer the real one than the gap without."], "caution": "Some of these results are doubtful; see the notes after them.", "structure": {"cell": {"a": 3.236, "c": 25.564}, "sites": [["W", "1a", 0, 0, 0], ["Mo", "1a", 0, 0, 0.4912], ["Mo", "1b", "1/3", "2/3", 0.25], ["Mo", "1b", "1/3", "2/3", 0.7409], ["Se", "1a", 0, 0, 0.6751], ["Se", "1a", 0, 0, 0.8067], ["Se", "1b", "1/3", "2/3", 0.0661], ["Se", "1b", "1/3", "2/3", 0.9339], ["S", "1a", 0, 0, 0.1899], ["S", "1a", 0, 0, 0.3101], ["S", "1b", "1/3", "2/3", 0.4311], ["S", "1b", "1/3", "2/3", 0.5513]], "relaxed_in": "r²SCAN+rVV10", "starting_structure": "a calculated one from the Alexandria database"}, "values": {"conductivity_W_per_m_K": 23, "conductivity_by_axis_W_per_m_K": {"a": 34, "b": 34, "c": 0.51}, "isotopically_pure_conductivity_W_per_m_K": 25, "conductivity_in_100_nm_grains_W_per_m_K": 14, "conductivity_by_axis_within_one_100_nm_grain_W_per_m_K": {"a": 20, "b": 20, "c": 0.24}, "frequency_below_which_heat_is_carried_in_100_nm_grains_cm-1": {"50%": 103, "90%": 164}, "percent_of_heat_by_the_lowest_three_branches_in_100_nm_grains": 21, "lattice_thermal_diffusivity_mm2_per_s": 11, "isochoric_heat_capacity_MJ_per_m3_K": 2.07, "heat_carriers": {"median_free_path_nm": 66, "median_speed_km_per_s": 3.2, "median_lifetime_ps": 16, "percent_of_heat_capacity_that_carries_half_the_heat": 4.5}, "heat_carriers_along_the_best_direction": {"median_speed_km_per_s": 2.8, "median_lifetime_ps": 16, "percent_of_heat_capacity_that_carries_half_the_heat": 2.7}, "heat_carriers_along_the_worst_direction": {"median_speed_km_per_s": 1.4, "median_lifetime_ps": 60, "percent_of_heat_capacity_that_carries_half_the_heat": 0.03}, "frequency_below_which_heat_is_carried_cm-1": {"50%": 90, "90%": 156}, "percent_of_heat_by_frequency_cm-1": {"0 to 20": 2, "20 to 40": 7, "40 to 60": 16, "60 to 80": 14, "80 to 100": 16, "100 to 120": 17, "120 to 140": 13, "140 to 160": 7, "160 to 180": 4, "over 180": 5}, "percent_of_heat_by_branch": {"1": 8, "2": 7, "3": 6, "4": 7, "5": 7, "6": 7, "7 to 36": 58}, "modes_that_carry_the_most_heat": [{"branch": 8, "at": "q = (1/15, 0, 0)", "equivalent_wavevectors": 6, "frequency_cm-1": 41, "speed_km_per_s": 4.3, "lifetime_ps": 36, "percent_of_heat": 1.2}, {"branch": 9, "at": "q = (1/15, 1/15, 1/3)", "equivalent_wavevectors": 12, "frequency_cm-1": 67, "speed_km_per_s": 4.1, "lifetime_ps": 31, "percent_of_heat": 1.1}, {"branch": 11, "at": "q = (1/15, 1/15, 1/3)", "equivalent_wavevectors": 12, "frequency_cm-1": 88, "speed_km_per_s": 5.7, "lifetime_ps": 19, "percent_of_heat": 1.1}, {"branch": 1, "at": "q = (1/15, 0, 0)", "equivalent_wavevectors": 6, "frequency_cm-1": 15, "speed_km_per_s": 2.1, "lifetime_ps": 86, "percent_of_heat": 1.0}, {"branch": 12, "at": "q = (1/15, 1/15, 1/3)", "equivalent_wavevectors": 12, "frequency_cm-1": 90, "speed_km_per_s": 5.5, "lifetime_ps": 17, "percent_of_heat": 1.0}, {"branch": 8, "at": "q = (1/15, 0, 1/3)", "equivalent_wavevectors": 6, "frequency_cm-1": 41, "speed_km_per_s": 4.3, "lifetime_ps": 36, "percent_of_heat": 0.9}, {"branch": 8, "at": "q = (0, 1/15, 1/3)", "equivalent_wavevectors": 6, "frequency_cm-1": 41, "speed_km_per_s": 4.2, "lifetime_ps": 36, "percent_of_heat": 0.9}, {"branch": 2, "at": "q = (1/15, 0, 0)", "equivalent_wavevectors": 6, "frequency_cm-1": 27, "speed_km_per_s": 3.2, "lifetime_ps": 51, "percent_of_heat": 0.8}], "heat_capacity_weighted_anharmonic_linewidth_percent_of_frequency": 0.5, "cubic_forces_at_classical_thermal_displacements_percent_of_harmonic": 17, "four_phonon_percent_of_heat_carrying_phonons_scattering": 4, "tunnelling_percent_of_conductivity": 0}, "ground_state": {"method": "r²SCAN+rVV10", "program": "dft", "energy_above_hull_meV_per_atom": 29, "magnetic_order": "none"}, "notes_on_the_results": {"notes": ["The conductivity would be 5% higher without four-phonon scattering, and 17% lower in the relaxation-time approximation.", "Our own correction for the longest sound waves, which phono3py's mesh samples poorly, gives 4% of the conductivity.", "By the fitted force constants, the lowest optical mode at Γ is 17 cm⁻¹, moving the atoms mostly perpendicular to c, with 37% of its kinetic energy on Se (12% on Se3 and 12% on Se4), 28% on W, 24% on Mo (16% on Mo1) and 11% on S; and the lowest mode of the waves that double the cell, at A, is 9 cm⁻¹, moving the atoms mostly perpendicular to c, with 47% of its kinetic energy on Se (14% on Se4 and 14% on Se3), 32% on W and 17% on Mo (12% on Mo3). Under 40 cm⁻¹ the fit can be off by tens of cm⁻¹, and can hide a weak instability. A mode can be low because its atoms are heavy, so these shares needn't show which atom is held most loosely.", "In its harmonic spectrum, by frozen waves, a mode at Γ or on the zone's boundary is too soft, beside the calculation's noise, to be sure of its frequency or that it's real.", "The remaining notes are on the crystal's structure and ground state.", "Another structure of this formula, one from the Materials Project in space group P3m1 too but with its atoms arranged differently, lies 15 meV per atom below the crystal.", "At its size, the gap in r²SCAN+rVV10 is typically 20 to 40% too narrow, by our tests, and can be under half the real one."]}, "run_times": {"this_property": ["Drawing of randomly displaced supercells: 2 s on 4 vCPUs (AMD EPYC).", "r²SCAN+rVV10 single point, 122 runs: from 6 s (36 atoms, 10 k-points) to 57 s (60 atoms, 12 k-points) on 16 vCPUs, summing to 37 min.", "r²SCAN DFPT permittivity and Born charges with their ground state (12 atoms, 225 k-points, further k-points of its own for the field's response): 58 s on 16 vCPUs (Intel Xeon).", "phono3py and FourPhonon, phonon Boltzmann transport with three-phonon scattering and randomly sampled four-phonon processes, after a fit of force constants to given forces (12 atoms, 675 three-phonon q-points): 5.3 min on 16 vCPUs (AMD EPYC).", "Together these used 12 vCPU-hours."]}}